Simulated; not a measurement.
{"formula": "Na3CeY2Se6", "space_group": "C2/m", "property": "effective masses", "method": {"name": "r²SCAN+rVV10 without spin–orbit coupling or phonons, as the bare bands' conductivity masses, averaged over each edge's carriers at 300 K", "program": "The DFT code and BoltzTraP2 26.3.1", "known_error": "We have no test on magnets or on bands as narrow as its holes', whose masses depend strongly on the functional, and whose real carriers often hop as small polarons."}, "notes": ["A carrier's mass is the harmonic mean over directions.", "The distance to the next band is the least at one k-point, among the states within 0.1 eV of the edge.", "A density-of-states mass is that of one band with both spins which would hold as many carriers.", "The moments are held in their order, which a real crystal may have lost at 300 K. Another order, even of nearly the same energy, can halve or double a heavy mass.", "Values are capped at 50 mₑ. A heavier mass is only rough, and the interpolation's noise can make it far too light.", "Coordinates of k are in the reciprocal axes of the conventional cell.", "The remaining notes are on the crystal's structure and ground state.", "r²SCAN leaves the 4f electron of trivalent Ce at the Fermi level, which can make an insulator a metal. A partly filled 4f shell has several states in r²SCAN, and a calculation can end in one that is up to 0.1 eV per atom above the lowest.", "r²SCAN+rVV10 can choose the wrong magnetic order, or give one to a crystal that really has none."], "caution": "Some of these results are doubtful; see the notes after them.", "structure": {"cell": {"a": 7.232, "b": 12.529, "c": 7.274, "beta": 109.39}, "sites": [["Na", "2a", 0, 0, 0], ["Na", "4g", 0, 0.3347, 0], ["Ce", "2d", 0, 0.5, 0.5], ["Y", "4h", 0, 0.1669, 0.5], ["Se", "4i", 0.2361, 0, 0.7358], ["Se", "8j", 0.2498, 0.3288, 0.7353]], "relaxed_in": "r²SCAN+rVV10", "starting_structure": "a calculated one from the Alexandria database"}, "values": {"electron_mass_mₑ": 0.8, "electron_masses_by_direction_mₑ": {"along b": 0.78, "at 3° from a": 0.79, "at 3° from the normal to the ab plane": 0.83}, "electron_density_of_states_mass_mₑ": 1.1, "effective_density_of_conduction_states_at_300_K_per_cm3": 2.9e+19, "conduction_bottom_at": "zone-boundary point k = (0, 1, 0)", "distance_to_the_next_conduction_band_of_its_spin_eV": 0.09, "distance_to_the_conduction_bottom_of_the_other_spin_eV": 0.07, "hole_mass_mₑ": "over 50", "hole_masses_by_direction_mₑ": {"at 8° from [10−1]": "over 50", "along b": "over 50", "at 9° from [101]": "over 50"}, "hole_density_of_states_mass_mₑ": 22, "effective_density_of_valence_states_at_300_K_per_cm3": 2.6e+21, "valence_top_at": "Γ", "distance_to_the_next_valence_band_of_its_spin_eV": 1.51, "distance_to_the_valence_top_of_the_other_spin_eV": 1.48}, "ground_state": {"method": "r²SCAN+rVV10", "program": "dft", "energy_above_hull_meV_per_atom": 4, "magnetic_order": "ferromagnetic", "kind_of_order_is_decided_in_this_method": false}, "notes_on_the_results": {"notes": ["The valence band comes within 0.02 eV of its top at the zone-boundary point k = (0, 1, 0) too.", "Holes, whose edge lies at Γ: 640 mₑ at 8° from [10−1], 930 along b and 1100 at 9° from [101], with a harmonic mean of 840. Their band comes within 0.02 eV of that edge at the zone-boundary point k = (0, 1, 0), where the gap counts as direct. Their density-of-states mass, that of one band with both spins which would hold as many carriers as all their valleys do, is 22.0 mₑ. At the edge's own wavevector, the next band of its spin lies 1.51 eV lower. Among the states within 0.1 eV of the edge, that vertical distance is no smaller. The other spin's edge lies about 1.48 eV lower.", "HSE06 puts a band edge in another valley, so the masses may differ from these.", "HSE06 puts the valence top in the other spin, so the holes' masses may differ from these.", "The gap of these bands, 0.84 eV, is well under HSE06's, 2.74, so their edges may be other states than the real ones, or have other shapes.", "The conduction band may be cerium's 4f, which r²SCAN misplaces.", "The remaining notes are on the crystal's structure and ground state.", "The magnetic order is undecided, since the lowest states are too close to rank with confidence. The spins lie 7.2 Å or more apart and hardly couple, so they would be paramagnetic at all but the lowest temperatures.", "Beside the open 4f shell of trivalent Ce, the gap in r²SCAN+rVV10 usually opens at the 4f levels, and one of this size was typically a third of HSE06's in our tests."]}, "run_times": {"this_property": ["r²SCAN+rVV10 single point with band energies, 6 runs (12 atoms, 120 k-points, spin-polarised): from 30 s (bands at 63 k-points) to 2.9 min (bands at 320 k-points) on 16 vCPUs, summing to 12 min.", "BoltzTraP2, band interpolation and Boltzmann transport (12 atoms, 10 bands, 567 irreducible k-points): 27 s on 4 vCPUs (Intel Xeon).", "Together these used 3.3 vCPU-hours."]}}